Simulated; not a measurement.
{"title": "On SnF₄(001), one Sn atom takes 2 PEt₃", "sort": "ligand addition", "process": "A model of a step in thermal atomic layer etching. Materials and reagents are varied systematically, so this pair needn't be a known or workable etch.", "surface": "SnF₄(001). The reacting atom is one of the top Sn atoms, chosen for its low coordination. It starts with 6 F as neighbours, of which 2 F are terminal.", "notation": "Each energy is that of its equation's right side less the left, so it's negative where energy is released. What isn't in square brackets is a gas. PEt₃ is triethylphosphine.", "series": [{"series": "On fluorides and fluorinated surfaces, a metal atom takes 2 PEt₃", "what_changes": "the surface", "here": "SnF₄(001)"}, {"series": "On SnF₄(001), one Sn atom takes 2 of a neutral base", "what_changes": "the ligand", "here": "PEt₃"}, {"series": "On SnF₄(001), one Sn atom takes one PEt₃ after another", "what_changes": "their number", "here": 2}], "method": {"slab": "The slab was cut from the crystal, at r²SCAN+rVV10's lattice, as a stoichiometric and nonpolar one whose ending the learned potential PET-MAD chose. Both its sides were relaxed in r²SCAN+rVV10 before its lowest atoms were held. For this record DFT relaxed all but the 40 held atoms of the slab's 150 (Sn₃₀F₁₂₀), in a periodic cell of 12.84 by 12.84 Å at 90° (1.65 nm²) that is 30 Å high.", "dft": "Plane-wave PAW DFT in our DFT code, with a cutoff of 570 eV (around which the plane waves fade out), the Γ point alone, Gaussian smearing of 0.02 eV and a dipole correction. Each gas is one molecule in a box, at the same cutoff. Structures were converged on r²SCAN+rVV10's own forces, to 0.03 eV/Å unless a doubt says otherwise, by our optimiser, in which a learned potential only chooses the next point. Each energy is then a single point with a search for lower electronic states, magnetic ones included. The values in HSE06-D3(BJ), rev-vdW-DF2, RPBE and ωB97M-V are such single points on r²SCAN+rVV10's structures, and not those methods' own minima or saddles. RPBE has no dispersion term, so can put a state that dispersion binds, as it does a large adsorbed molecule, far too high. The values on a finer k-mesh are single points on the same structures.", "search": "Each changed surface was searched with the potential PET-MAD-S 1.6, learned from r²SCAN without spin, with D3(BJ) added, in 240 to 768 relaxations from random starts, short hot dynamics, ligands placed anew and hops of anions. Only forms in which every ligand is whole and bonded to the reacting atom, and no other metal atom has moved by over 1.6 Å, were counted. Those counts include a deeper search, from new starts and with more moves of anions, for the surface with 2 PEt₃ on its Sn atom and the surface without its Sn atom and 4 F. The vacancy was also searched without the limit on moves, which gained 0.1 eV at most. More starts were then made from these states' forms and their relatives' (with other ligands, or more or fewer, on this slab or a like one), and most were first relaxed and ranked with a second learned potential. Such a start led DFT to the given form of [the surface with 1 PEt₃ on its Sn atom] and [the surface with 2 PEt₃ on its Sn atom]. This record's counts and times leave out that ranking, and the starts that weren't kept. Molecules' shapes and spins were searched with the learned potential OrbMol-v2. DFT relaxed the lowest one or few of each, and its own lowest is given. A lower form may exist.", "crystal": "The bulk crystal is SnF₄ in the space group I4/mmm, relaxed in r²SCAN+rVV10, with a 6×6×7 mesh of k-points."}, "known_errors": ["This sort of step hasn't been checked against measurements on surfaces.", "A search with twice the effort and another seed led DFT to a form of one of the changed surfaces over 0.1 eV lower in 11 of 46 repeated cases (by up to 1.33 eV). Those repeats were made without any deeper search. On halides, slabs with 1.5 to 2.1 times the atoms changed 12 cases' energies by 0.076 eV on average (2.1% of their mean size), and by at most 0.22. VASP, on the same structures and where it found the same total moments, changed 26 cases' energies by 0.035 eV on average (1.3% of their mean size), and by at most 0.18. A finer k-mesh changed 24 cases' energies by 0.007 eV on average (0.2% of their mean size), and by at most 0.08.", "With two or more ligands on the atom, one search alone can miss a far lower form. ", "Molecules and crystals passed our check of the changes between like cases, against measured or tabulated enthalpies, which include the vibrations that these energies lack. r²SCAN+rVV10's mean errors, with their shares of the enthalpies' mean size, were 0.17 eV (5%) for 19 sublimations of halides, 0.10 eV (9%) for 13 gaseous dimers and adducts, 0.31 eV (33%) for 9 gas reactions that each exchange two to four F for Cl (half of it from InF₃ alone) and 0.33 eV (35%) for 4 reactions that form gaseous acetylacetonates. In the first two groups its values mostly lie above the enthalpies. On r²SCAN+rVV10's structures the four shares were 4, 8, 50 and 52% in HSE06-D3(BJ); 11, 10, 39 and 46% in rev-vdW-DF2; 43, 42, 41 and 53% in RPBE; 4, 5, 35 and 24% in ωB97M-V.", "Energies are electronic ones, extrapolated to no smearing, with no zero-point, thermal or entropy terms and no spin–orbit coupling. They hold for this slab and coverage, and the slab's size wasn't varied for this case.", "These are differences between minima. No barrier was calculated, nor any decomposition of the ligands, and each gas is the one written molecule, though some would condense or form larger ones."], "values": [{"quantity": "energy to take up the last ligand", "definition": "[the surface with 1 PEt₃ on its Sn atom] + PEt₃ → [the surface with 2 PEt₃ on its Sn atom]", "eV": {"r²SCAN+rVV10": 0.0, "HSE06-D3(BJ)": -0.28, "rev-vdW-DF2": -0.15, "ωB97M-V": 0.02, "r²SCAN+rVV10 on a finer k-mesh": 0.0}}, {"quantity": "energy for the atom to leave with its ligands", "definition": "[the surface with 2 PEt₃ on its Sn atom] → [the surface without its Sn atom and 4 F] + SnF₄(PEt₃)₂", "eV": {"r²SCAN+rVV10": 4.36, "HSE06-D3(BJ)": 4.1, "rev-vdW-DF2": 3.56, "RPBE": 1.08, "ωB97M-V": 4.23, "r²SCAN+rVV10 on a finer k-mesh": 4.36}, "agreement": "The 4 methods with dispersion agree on the sign, and span 0.80 eV, or 18% of r²SCAN+rVV10's value. RPBE, without dispersion, has the same sign as r²SCAN+rVV10."}, {"quantity": "energy for the atom to leave as its plain halide", "definition": "[the starting surface] → [the surface without its Sn atom and 4 F] + SnF₄", "eV": {"r²SCAN+rVV10": 4.56, "HSE06-D3(BJ)": 4.04, "rev-vdW-DF2": 3.28, "RPBE": 1.47, "ωB97M-V": 4.3, "r²SCAN+rVV10 on a finer k-mesh": 4.56}, "agreement": "The 4 methods with dispersion agree on the sign, and span 1.28 eV, or 28% of r²SCAN+rVV10's value. RPBE, without dispersion, has the same sign as r²SCAN+rVV10."}, {"quantity": "energy of the whole removal from this site", "definition": "[the starting surface] + 2 PEt₃ → [the surface without its Sn atom and 4 F] + SnF₄(PEt₃)₂", "eV": {"r²SCAN+rVV10": 1.5, "HSE06-D3(BJ)": 1.16, "rev-vdW-DF2": 0.59, "RPBE": -0.23, "ωB97M-V": 1.52, "r²SCAN+rVV10 on a finer k-mesh": 1.5}, "agreement": "The 4 methods with dispersion agree on the sign, and span 0.93 eV, or 62% of r²SCAN+rVV10's value. RPBE, without dispersion, has the opposite sign to r²SCAN+rVV10."}, {"quantity": "energy of the whole removal from the bulk crystal", "definition": "[one Sn atom's share of the bulk crystal] + 2 PEt₃ → SnF₄(PEt₃)₂", "eV": {"r²SCAN+rVV10": -0.93, "HSE06-D3(BJ)": -1.14, "rev-vdW-DF2": -1.22, "RPBE": -1.4, "ωB97M-V": -0.82}, "agreement": "The 4 methods with dispersion agree on the sign, and span 0.40 eV, or 43% of r²SCAN+rVV10's value. RPBE, without dispersion, has the same sign as r²SCAN+rVV10."}], "notes": ["In the search for the surface with 1 PEt₃ on its Sn atom, the learned potential met a form 0.34 eV below the given one, in which a ligand broke up or bonded to another atom than a metal's, and which DFT didn't calculate. That form was passed over, so the state may be metastable.", "In the search for the surface with 2 PEt₃ on its Sn atom, the learned potential met a form 2.42 eV below the given one, in which a ligand broke up or bonded to another atom than a metal's, and which DFT didn't calculate. That form was passed over, so the state may be metastable.", "With 2 PEt₃, the Sn atom has moved 3.2 Å from its site, and is already partly removed."], "states": {"about": "All of these are r²SCAN+rVV10's, unless a key names another method. An atom's number is its place in the cell, and a bonded neighbour is any atom within about 1.3 times the sum of the covalent radii. A slab's gap and edges are those of the whole thin slab at its k-points, surface states and underside included, so they aren't the material's own. Where a molecule has no bound empty level, its LUMO is a state of its box. The dipole is the whole cell's, and is positive where its positive end is on top. Numbers differ from state to state. Positions are those of the reacting atom, its ligands and their bonded neighbours, or of the atoms around a vacancy, with the vacuum along +z.", "each": [{"state": "the starting surface", "formula": "Sn₃₀F₁₂₀", "bonded_neighbours_Å": {"Sn13": "F79 1.87, F80 1.89, F78 2.03, F83 2.03, F117 2.03, F92 2.03"}, "bonds_that_tie_it_to_the_surface_Å": {"Sn13": [2.03, 2.03, 2.03, 2.03]}, "bader_charges_e": {"Sn13": 2.87}, "gap_eV": {"r²SCAN+rVV10": 4.47, "HSE06-D3(BJ)": 5.94}, "band_edges_from_the_vacuum_eV": {"r²SCAN+rVV10": {"highest_filled": -11.32, "lowest_empty": -6.85}, "HSE06-D3(BJ)": {"highest_filled": -12.55, "lowest_empty": -6.61}}, "dipole_e_Å": 0.0, "positions_Å": "Sn13 6.42 0.00 15.54; F78 7.06 1.93 15.56; F79 6.42 0.00 17.41; F80 6.42 0.00 13.65; F83 8.35 -0.64 15.56; F92 5.78 -1.93 15.56; F117 4.49 0.64 15.56"}, {"state": "the surface with 1 PEt₃ on its Sn atom", "formula": "Sn₃₀PC₆H₁₅F₁₂₀", "other_starts_relaxed_by_dft_lie_higher_by_eV": [0.09, 0.12, 0.13, 0.18], "bonded_neighbours_Å": {"Sn13": "F80 1.89, F78 2.12, F79 2.13, F117 2.14, F83 2.16, F92 2.26, P151 2.53"}, "bonds_that_tie_it_to_the_surface_Å": {"Sn13": [2.12, 2.13, 2.14, 2.16, 2.26]}, "ligands'_bonds_to_metal_atoms_Å": ["PEt₃: P151–Sn13 2.53"], "rise_from_its_starting_place_Å": 0.28, "bader_charges_e": {"Sn13": 2.44, "P151": 1.76, "sum over the ligands": 0.73}, "gap_eV": {"r²SCAN+rVV10": 3.74, "HSE06-D3(BJ)": 4.62}, "dipole_e_Å": 1.79}, {"state": "the surface with 2 PEt₃ on its Sn atom", "formula": "Sn₃₀P₂C₁₂H₃₀F₁₂₀", "other_starts_relaxed_by_dft_lie_higher_by_eV": [0.4, 0.86, 0.9, 1.03, 1.06, 1.33], "bonded_neighbours_Å": {"Sn13": "F79 1.94, F80 1.95, F83 2.15, F46 2.24, P151 2.58, P173 2.63"}, "bonds_that_tie_it_to_the_surface_Å": {"Sn13": [2.15, 2.24]}, "ligands'_bonds_to_metal_atoms_Å": ["PEt₃: P151–Sn13 2.58", "PEt₃: P173–Sn13 2.63"], "rise_from_its_starting_place_Å": 2.48, "bader_charges_e": {"Sn13": 2.17, "P151": 1.7, "P173": 1.66, "sum over the ligands": 1.06}, "gap_eV": {"r²SCAN+rVV10": 3.04, "HSE06-D3(BJ)": 3.86}, "band_edges_from_the_vacuum_eV": {"r²SCAN+rVV10": {"highest_filled": -6.7, "lowest_empty": -3.65}, "HSE06-D3(BJ)": {"highest_filled": -7.24, "lowest_empty": -3.38}}, "dipole_e_Å": 2.92, "positions_Å": "Sn13 8.33 -0.86 18.02; F46 10.38 -1.34 17.25; F79 9.11 0.92 18.10; F80 7.86 -2.70 17.61; F83 8.44 -0.70 15.88; P151 6.05 0.02 18.85; C152 4.66 -1.06 18.44; C153 3.46 -0.97 19.37; C154 5.82 1.75 18.35; C155 4.79 2.53 19.16; C156 6.25 0.03 20.66; C157 7.38 0.94 21.13; H158 4.41 -0.80 17.41; H159 5.06 -2.08 18.41; H160 2.68 -1.63 18.98; H161 3.04 0.04 19.41; H162 3.70 -1.30 20.39; H163 5.56 1.71 17.29; H164 6.81 2.21 18.40; H165 3.79 2.13 19.02; H166 4.79 3.56 18.81; H167 5.02 2.54 20.23; H168 5.29 0.36 21.07; H169 6.39 -1.01 20.98; H170 8.33 0.70 20.65; H171 7.17 1.98 20.90; H172 7.52 0.85 22.21; P173 9.76 -1.92 19.95; C174 8.74 -2.62 21.28; C175 7.71 -3.61 20.76; C176 10.71 -3.30 19.25; C177 11.32 -4.25 20.27; C178 10.96 -0.77 20.72; C179 11.90 -0.10 19.72; H180 8.27 -1.78 21.81; H181 9.42 -3.09 22.00; H182 7.12 -4.02 21.58; H183 7.03 -3.16 20.03; H184 8.18 -4.45 20.24; H185 10.04 -3.83 18.57; H186 11.49 -2.85 18.63; H187 11.99 -3.74 20.97; H188 11.92 -4.99 19.74; H189 10.56 -4.79 20.84; H190 10.38 -0.02 21.28; H191 11.51 -1.36 21.46; H192 12.48 -0.83 19.16; H193 11.36 0.52 19.01; H194 12.61 0.54 20.26"}, {"state": "PEt₃", "formula": "PC₆H₁₅", "other_starts_relaxed_by_dft_lie_higher_by_eV": [0.1], "bader_charges_e": {"P1": 1.51}}, {"state": "the surface without its Sn atom and 4 F", "formula": "Sn₂₉F₁₁₆", "other_starts_relaxed_by_dft_lie_higher_by_eV": [0.0, 0.07, 0.16], "bonded_neighbours_Å": {"F82": "Sn4 1.90", "F78": "Sn21 1.90", "F77": "Sn10 1.86", "F79": "Sn20 1.90", "Sn21": "F113 1.88, F78 1.90, F114 1.92, F123 2.08, F112 2.10, F143 2.13", "Sn15": "F92 1.86, F93 1.88, F102 2.00, F124 2.01, F91 2.04", "Sn10": "F77 1.86, F70 1.88, F67 2.00, F68 2.01, F69 2.04", "Sn20": "F105 1.89, F79 1.90, F111 2.02, F75 2.03, F99 2.04, F110 2.04"}, "gap_eV": {"r²SCAN+rVV10": 3.42, "HSE06-D3(BJ)": 4.88}, "dipole_e_Å": 0.05, "positions_Å": "Sn10 7.72 16.62 15.20; Sn15 5.11 9.08 15.18; Sn20 5.14 15.41 11.73; Sn21 2.71 14.12 15.61; F77 7.22 15.30 16.40; F78 4.50 13.52 15.63; F79 5.30 15.49 13.62; F82 8.34 12.18 15.63"}, {"state": "SnF₄(PEt₃)₂", "formula": "SnP₂C₁₂H₃₀F₄", "bonded_neighbours_Å": {"Sn1": "F4 1.98, F2 1.99, F3 1.99, F5 1.99, P28 2.57, P6 2.58"}, "bader_charges_e": {"Sn1": 2.41, "F2": -0.77, "F3": -0.78, "F4": -0.77, "F5": -0.78, "P6": 1.67, "P28": 1.69}, "homo_lumo_gap_eV": {"r²SCAN+rVV10": 5.86, "HSE06-D3(BJ)": 6.47}, "positions_Å": "Sn1 10.22 9.93 11.08; F2 11.06 10.83 9.52; F3 9.32 9.04 12.61; F4 9.74 11.69 11.83; F5 10.80 8.16 10.38; P6 8.06 9.85 9.68; C7 8.45 9.71 7.90; C8 9.04 8.35 7.51; C9 7.13 11.41 9.85; C10 7.88 12.63 9.32; C11 6.88 8.53 10.13; C12 7.54 7.21 10.55; H13 7.55 9.93 7.33; H14 9.18 10.50 7.71; H15 9.38 8.39 6.47; H16 8.31 7.56 7.59; H17 9.90 8.10 8.15; H18 6.95 11.53 10.93; H19 6.16 11.29 9.36; H20 8.86 12.71 9.78; H21 7.32 13.54 9.53; H22 8.02 12.57 8.23; H23 6.20 8.40 9.29; H24 6.30 8.93 10.96; H25 8.17 6.81 9.76; H26 6.77 6.48 10.78; H27 8.17 7.37 11.42; P28 12.39 9.90 12.46; C29 12.38 11.14 13.80; C30 11.24 10.90 14.79; C31 12.54 8.26 13.23; C32 13.69 8.08 14.21; C33 13.89 10.18 11.47; C34 13.95 11.58 10.87; H35 12.24 12.11 13.30; H36 13.35 11.15 14.29; H37 11.21 11.70 15.53; H38 10.28 10.87 14.28; H39 11.37 9.96 15.33; H40 11.57 8.07 13.69; H41 12.60 7.56 12.39; H42 14.66 8.24 13.74; H43 13.69 7.06 14.61; H44 13.60 8.77 15.05; H45 14.77 9.98 12.10; H46 13.87 9.42 10.69; H47 13.06 11.78 10.27; H48 14.04 12.35 11.64; H49 14.83 11.67 10.22"}, {"state": "SnF₄", "formula": "SnF₄", "bonded_neighbours_Å": {"Sn1": "F5 1.88, F4 1.88, F2 1.88, F3 1.88"}, "bader_charges_e": {"Sn1": 2.72, "F5": -0.68}}]}, "run_times": ["r²SCAN+rVV10 relaxation in our DFT code, with the learned potential PET-MAD choosing the steps, 22 runs (145 to 194 atoms): 55 to 516 s each on 16 vCPUs (AMD EPYC, AMD EPYC 9755, Intel Xeon).", "r²SCAN+rVV10 single point in our DFT code, with a search for lower electronic states, 27 runs (145 to 194 atoms): 74 to 1,191 s each on 16 vCPUs (AMD EPYC, AMD EPYC 9755, Intel Xeon).", "search for low forms with the learned potential PET-MAD and D3(BJ), 7 runs (145 to 194 atoms): 1,946 to 9,794 s each on 16 vCPUs (AMD EPYC, Intel Xeon).", "search for low forms with the learned potential PET-MAD and D3(BJ) (150 atoms): 3,029 s on 32 vCPUs (AMD EPYC).", "rev-vdW-DF2 single point in our DFT code, with a search for lower electronic states, 5 runs (145 to 194 atoms): 54 to 242 s each on 16 vCPUs (AMD EPYC, AMD EPYC 9755).", "RPBE single point in our DFT code, with a search for lower electronic states, 5 runs (145 to 194 atoms): 41 to 163 s each on 16 vCPUs (AMD EPYC, AMD EPYC 9755).", "HSE06-D3(BJ) single point in our DFT code, with a search for lower electronic states, 2 runs (145 to 150 atoms): 19 to 20 s each on one H200.", "ωB97M-V single point in our DFT code, with a search for lower electronic states, 2 runs (145 to 150 atoms): 34 to 40 s each on one H200.", "HSE06-D3(BJ) single point in our DFT code, with a search for lower electronic states, 2 runs (172 to 194 atoms): 21 to 39 s each on one H100.", "ωB97M-V single point in our DFT code, with a search for lower electronic states, 2 runs (172 to 194 atoms): 49 to 51 s each on one H100.", "search for a molecule's low forms with the learned potential OrbMol-v2, 3 runs (5 to 49 atoms): 13 to 218 s each on 8 vCPUs (AMD EPYC, Intel Xeon).", "r²SCAN+rVV10 relaxation of a molecule in our DFT code, with the learned potential OrbMol-v2 choosing the steps, 4 runs (5 to 49 atoms): 15 to 115 s each on 16 vCPUs (AMD EPYC, Intel Xeon).", "r²SCAN+rVV10 single point of a molecule in our DFT code, with a search for lower electronic states, 5 runs (5 to 22 atoms): 35 to 94 s each on 8 vCPUs (AMD EPYC, AMD EPYC 9755, Intel Xeon).", "rev-vdW-DF2 single point of a molecule in our DFT code, with a search for lower electronic states, 2 runs (5 to 22 atoms): 20 to 40 s each on 8 vCPUs (AMD EPYC).", "RPBE single point of a molecule in our DFT code, with a search for lower electronic states, 2 runs (5 to 22 atoms): 10 to 18 s each on 8 vCPUs (AMD EPYC).", "HSE06-D3(BJ) single point of a molecule in our DFT code, with a search for lower electronic states, 2 runs (5 to 22 atoms): 10 to 15 s each on one H200.", "ωB97M-V single point of a molecule in our DFT code, with a search for lower electronic states, 2 runs (5 to 22 atoms): 13 to 21 s each on one H200.", "r²SCAN+rVV10 single point of a molecule in our DFT code, with a search for lower electronic states, 2 runs (49 atoms): 188 to 222 s each on 16 vCPUs (Intel Xeon).", "rev-vdW-DF2 single point of a molecule in our DFT code, with a search for lower electronic states (49 atoms): 97 s on 16 vCPUs (Intel Xeon).", "RPBE single point of a molecule in our DFT code, with a search for lower electronic states (49 atoms): 47 s on 16 vCPUs (Intel Xeon).", "HSE06-D3(BJ) single point of a molecule in our DFT code, with a search for lower electronic states (49 atoms): 27 s on one H100.", "ωB97M-V single point of a molecule in our DFT code, with a search for lower electronic states (49 atoms): 45 s on one H100.", "HSE06-D3(BJ) single point in our DFT code, with a search for lower electronic states (145 atoms): 587 s on 16 vCPUs (Intel Xeon 6975P-C).", "ωB97M-V single point in our DFT code, with a search for lower electronic states (145 atoms): 1,337 s on 16 vCPUs (AMD EPYC).", "r²SCAN+rVV10 single point of the bulk crystal in our DFT code, with a search for lower electronic states (5 atoms): 7 s on 16 vCPUs (AMD EPYC).", "rev-vdW-DF2 single point of the bulk crystal in our DFT code, with a search for lower electronic states (5 atoms): 5 s on 16 vCPUs (AMD EPYC).", "RPBE single point of the bulk crystal in our DFT code, with a search for lower electronic states (5 atoms): 6 s on 16 vCPUs (AMD EPYC).", "HSE06-D3(BJ) single point of the bulk crystal in our DFT code, with a search for lower electronic states (5 atoms): 16 s on one H200.", "ωB97M-V single point of the bulk crystal in our DFT code, with a search for lower electronic states (5 atoms): 18 s on one H100."]}